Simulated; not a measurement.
{"formula": "YSc2Pd2", "space_group": "P4/mbm", "property": "plasma frequency and Fermi velocity", "method": {"name": "r²SCAN", "program": "The DFT code and BoltzTraP2 26.3.1", "known_error": "In our tests on 28 metals, its plasma frequencies missed the measured ones by 13% in the median and were mostly too high, most of all in the magnets Fe and FeSn, at 1.7 and 2.6 times the measured."}, "notes": ["BoltzTraP2 interpolated the bands from 255 irreducible k-points. The sums over the Fermi surface are at 300 K, without spin–orbit coupling. The plasma frequency is Drude's, unscreened. All electrons are taken to have one mean free path λ, which isn't calculated. Correlations that make electrons heavier are left out."], "values": {"plasma_frequency_eV": 2.43, "rms_fermi_velocity_1e5_m_per_s": 2.43, "resistivity_times_mean_free_path_1e-16_ohm_m2": 21.9, "lowest_plasma_frequency_eV": 2.0, "highest_plasma_frequency_eV": 3.11, "resistivity_times_mean_free_path_along_best_axis_1e-16_ohm_m2": 14.8, "resistivity_times_mean_free_path_along_worst_axis_1e-16_ohm_m2": 28.8}, "structure": {"cell": {"a": 7.548, "c": 3.71}, "sites": [["Y", "2a", 0, 0, 0], ["Sc", "4h", 0.1552, 0.6552, 0.5], ["Pd", "4g", 0.3653, 0.8653, 0]], "relaxed_in": "r²SCAN", "starting_structure": "a calculated one from the Alexandria database"}, "ground_state": {"method": "r²SCAN", "program": "dft", "energy_above_hull_meV_per_atom": 99, "magnetic_order": "none"}, "notes_on_the_results": {"notes": ["The plasma frequency is 2.00 eV in the ab plane and 3.11 along c, with a root mean square of 2.43. On their own k-mesh, these sums have 0.80 states per eV and atom at the Fermi level.", "The resistivity times λ is 28.8 × 10⁻¹⁶ Ω m² in the ab plane and 14.8 along c, with a harmonic mean of 21.9."]}, "run_times": {"this_property": ["r²SCAN single point with band energies (10 atoms, 216 k-points, bands at 48 k-points): 33 s on 4 vCPUs (Intel Xeon).", "r²SCAN single point with band energies, 4 runs (10 atoms, 216 k-points): from 6 s (bands at 110 k-points) to 51 s (bands at 320 k-points) on 16 vCPUs, summing to 89 s.", "BoltzTraP2, band interpolation and Boltzmann transport, 3 runs (10 atoms, 8 bands): from 3 s (48 irreducible k-points) to 5 s (255 irreducible k-points) on 4 vCPUs (AMD EPYC), summing to 12 s.", "Together these used 27 vCPU-minutes."]}}